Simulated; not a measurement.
{"formula": "LaBiO3", "space_group": "R3c", "property": "a calculation that gave no result", "of": {"calculation": "band gap's change with temperature"}, "method": {"name": "the non-adiabatic theory of Allen, Heine and Cardona, with r²SCAN's electrons and harmonic phonons from displaced atoms in a supercell", "program": "VASP 6.6.1, and our DFT code for the ground state and the response to a field"}, "notes": ["The remaining notes are on the crystal's structure and ground state.", "With spin–orbit coupling a gap in r²SCAN is usually too narrow, so it needn't be nearer the real one than the gap without."], "structure": {"cell": {"a": 6.343, "c": 14.748}, "sites": [["La", "6a", 0, 0, 0], ["Bi", "6a", 0, 0, 0.2247], ["O", "18b", 0.0137, 0.27, 0.1279]], "relaxed_in": "r²SCAN", "starting_structure": "a calculated one from the Materials Project"}, "ground_state": {"method": "r²SCAN", "program": "our DFT code", "energy_above_hull_meV_per_atom": 83, "magnetic_order": "none"}, "notes_on_the_results": {"notes": ["In VASP's runs for the vibrations, its electrons didn't reach self-consistency within our tolerance and number of steps.", "The remaining notes are on the crystal's structure and ground state.", "Without spin–orbit coupling, a wide gap in r²SCAN of an oxide of Bi is typically within about 10% of the measured edge of absorption."]}, "run_times": {"this_calculation": ["Our DFT code, r²SCAN single point (10 atoms, 4×4×4 k-mesh): 6 s on 4 vCPUs (AMD EPYC 9R45).", "Our DFT code, r²SCAN DFPT permittivity and Born charges with their ground state (10 atoms, 4×4×4 k-mesh, further k-points of its own for the field's response): 18 s on 4 vCPUs (Intel Xeon 6975P-C).", "The learned potential PET-MAD, relaxation, and quasi-harmonic phonons in supercells (10-atom unit cell): 54 s on 4 vCPUs (Intel Xeon).", "The learned potential PET-OMat, relaxation, and quasi-harmonic phonons in supercells (10-atom unit cell): 36 s on 4 vCPUs (Intel Xeon)."]}}